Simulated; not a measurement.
{"formula": "Ba2Cu2Sn", "space_group": "C2/c", "property": "relaxed structure and formation energy", "method": {"name": "r²SCAN", "program": "dft", "known_error": "On alloys and other crystals with few anions or none in our tests, it missed measured formation enthalpies by 0.05 eV per atom and volumes by 1.5% on average. Its competing phases and elements may have used any of our builds. Put on one zero, their energies agreed within 0.13 meV per atom in nine of ten, but about one magnetic run in fifty ended in another state."}, "notes": ["A learned potential took the relaxation's first steps, and DFT finished it. No distortion of lower symmetry was looked for, except any that an order of spins or orbitals brings, so the crystal may be unstable against one.", "The values with spin–orbit coupling rest on a further run, with no atom moved. All the others leave it out.", "The hull is built from a list of measured and predicted phases of these elements, in the same method. Most of those were relaxed by a learned potential and then loosely by DFT, which in a few left the potential's cell as it was.", "In our tests the cohesive energies of 22 transition metals missed by 0.4 eV per atom on average, and a compound carries its elements' errors in proportion.", "The formation energy is relative to bcc Ba, fcc Cu and grey Sn.", "Our list of phases has no other structure of this formula, so none was compared.", "r²SCAN puts grey tin, the reference for Sn, about 0.1 eV per atom too far below white tin, the metal (against the real difference in Mehl et al., arXiv:2010.07168). So a metal's formation energy can be about 0.1 eV too high for each Sn atom, as our fit to measured intermetallics also finds, with a wide scatter. That changes its energy above the hull only where elemental Sn is a competing phase."], "caution": "Some of these results are doubtful; see the notes after them.", "structure": {"cell": {"a": 10.571, "b": 6.198, "c": 8.84, "beta": 105.59}, "sites": [["Ba", "8f", 0.1462, 0.1468, 0.1469], ["Cu", "8f", 0.1469, 0.3611, 0.4897], ["Sn", "4e", 0, 0.6363, 0.25]], "relaxed_in": "r²SCAN", "before_relaxation": {"source": "a guess, made by putting other elements into a known structure and scaling its cell", "space_group": "C2/c", "cell": {"a": 10.617, "b": 6.165, "c": 8.894, "beta": 104.8}, "sites": [["Ba", "8f", 0.1496, 0.1433, 0.1505], ["Cu", "8f", 0.1359, 0.3681, 0.4941], ["Sn", "4e", 0, 0.6589, 0.25]]}}, "values": {"formation_energy_eV_per_atom": -0.292, "energy_above_hull_meV_per_atom": 169, "cohesive_energy_eV_per_atom": 3.32, "band_gap_eV": 0.0, "states_at_fermi_level_per_eV_per_atom": 0.09, "unenhanced_sommerfeld_coefficient_mJ_per_K2_per_mol_of_atoms": 0.22, "density_g_per_cm3": 6.2, "volume_Å3_per_atom": 27.89, "magnetic_order": "none", "formation_energy_with_spin_orbit_eV_per_atom": -0.293, "band_gap_with_spin_orbit_eV": 0.0, "states_at_fermi_level_with_spin_orbit_per_eV_per_atom": 0.09, "dimensions_of_bonding": 3, "is_polar": false, "nearest_neighbours_Å": {"Cu–Cu": 2.54, "Cu–Sn": 2.84, "Ba–Cu": 3.29}, "neighbours": {"Ba": "6 Cu at 3.29 to 3.44 Å, 4 Sn at 3.60 to 3.74 Å and 5 Ba at 3.91 to 4.03 Å", "Cu": "1 Cu at 2.54 Å, 2 Sn at 2.84 and 3.10 Å and 6 Ba at 3.29 to 3.44 Å", "Sn": "4 Cu (2 at 2.84 and 2 at 3.10 Å) and 8 Ba at 3.60 to 3.74 Å"}, "lowest_mixture_of_other_formulas": [{"formula": "Ba2Sn", "space_group": "Pnma", "share_of_atoms": 0.6, "formation_energy_eV_per_atom": -0.769, "structure_is_from": "the Materials Project"}, {"formula": "Cu", "share_of_atoms": 0.4}], "energy_above_that_mixture_meV_per_atom": 169}, "notes_on_the_results": {"notes": ["The states at the Fermi level are averaged over about 0.1 eV. Its bands overlap so little that this average may be what gives it most of them, so they and the Sommerfeld coefficient are only rough.", "No lower state came from starting with parallel spins.", "It has no gap, as the valence and conduction bands overlap, by at least 0.15 eV.", "With spin–orbit coupling it has no gap, as the valence and conduction bands overlap by at least 0.16 eV. Without it there is none, as they overlap by at least 0.15 eV. The two overlaps come from different k-points, so a change in them needn't all be the coupling's.", "Its bands, in r²SCAN, touch or overlap only slightly, and that functional can close a real gap."]}, "run_times": {"relaxation_and_ground_state": ["The learned potential PET-MAD, first guess at the structure, which DFT may not use (10 atoms): 11 s on 4 vCPUs (Intel Xeon).", "r²SCAN single point, 2 runs (10 atoms): 11 s (120 k-points, light settings) and 16 s (30 k-points, spin-polarised) on 4 vCPUs (AMD EPYC).", "r²SCAN single point, 3 runs (10 atoms): from 10 s to 17 s (both of those: 120 k-points, spin-polarised, light settings) on 16 vCPUs (AMD EPYC), summing to 38 s.", "r²SCAN relaxation (10 atoms, 144 k-points, 6 steps): 11 s on 16 vCPUs (AMD EPYC).", "r²SCAN single point with band energies, 3 runs (10 atoms, 192 k-points): from 12 s (bands at 49 k-points) to 25 s (bands at 232 k-points) on 16 vCPUs (AMD EPYC), summing to 50 s.", "r²SCAN single point with density of states (10 atoms, 75 k-points, 600-point k-mesh for the density of states): 15 s on 16 vCPUs (AMD EPYC).", "r²SCAN+SOC single point with density of states (10 atoms, 75 k-points, 600-point k-mesh for the density of states): 56 s on 16 vCPUs (AMD EPYC).", "r²SCAN+SOC single point with band energies (10 atoms, 75 k-points, bands at 11 k-points): 19 s on 16 vCPUs (AMD EPYC).", "Together these used 53 vCPU-minutes."]}}